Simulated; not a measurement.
{"formula": "Bi2In4S9", "space_group": "P-3c1", "property": "point defect", "of": {"defect": "S on Bi's site"}, "method": {"name": "DD-RSH-CAM supercell at one k-point, with the atoms held where r²SCAN left them after a search in PBEsol, and corrected for its size", "program": "VASP 6.6.1, with our DFT code for the band gap and the permittivities, and pydefect 0.10.1 for the correction"}, "notes": ["Charges from +1 to −3 were calculated, in a supercell of 90 atoms whose images lie 11.7 Å apart. There, at one mean-value k-point, away from Γ, VASP relaxed 22 defect structures with PBEsol, and then, with r²SCAN, the best at each charge that the defect held. A relaxation stops, often at its first step in the second functional, once it is predicted to gain under 4 meV more in the first or 8 meV in the second, and that gain is counted. One that runs out of steps may have up to 50 meV left. The size correction (after Kumagai and Oba) uses a static permittivity of 25 to 29 by axis.", "VASP then ran DD-RSH-CAM on six of the defect's structures and on the perfect cell, with the atoms held. Those are the states that were stable in r²SCAN or might become so, and the hybrid hasn't tested any other charge. The valence-band top is the perfect cell's highest level, moved by r²SCAN's step from its k-point to the true top, and the gap of 2.0 eV is DD-RSH-CAM's by our DFT code. These values leave out spin–orbit coupling, which narrows the ground state's gap by 0.22 eV. DD-RSH-CAM's share of exact exchange falls from 100% at short range to 11% at long range, which is the inverse of the crystal's electronic permittivity, and is half way between at 0.4 Å.", "Only the nearest neighbours are listed, so longer bonds may be left out.", "The remaining notes are on the crystal's structure and ground state.", "Without spin–orbit coupling, the gap in r²SCAN of a compound of Pb, Bi or Po can be far wider than the real one, as it is in PbTe and Bi₂Te₃.", "With spin–orbit coupling a gap in r²SCAN is usually too narrow, so it needn't be nearer the real one than the gap without."], "caution": "The crystal's structure or ground state is in some doubt; see the notes after the results.", "structure": {"cell": {"a": 6.765, "c": 18.208}, "sites": [["Bi", "4c", 0, 0, 0.146], ["In", "4d", "1/3", "2/3", 0.0199], ["In", "4d", "1/3", "2/3", 0.3154], ["S", "6f", 0.32, 0, 0.25], ["S", "12g", 0.0343, 0.3829, 0.919]], "relaxed_in": "r²SCAN", "starting_structure": "a calculated one from the Alexandria database"}, "values": {"host_band_gap_eV": 2.04, "stable_charges": [1, -1, -3], "further_charges_may_be_stable": true, "transition_levels": [{"charges": "+1/-1", "above_valence_band_eV": 0.85, "below_conduction_band_eV": 1.19}, {"charges": "-1/-3", "above_valence_band_eV": 1.48, "below_conduction_band_eV": 0.56}]}, "ground_state": {"method": "r²SCAN", "program": "our DFT code", "energy_above_hull_meV_per_atom": 54, "magnetic_order": "none"}, "notes_on_the_results": {"notes": ["As the Fermi level rises through the gap, the defect's charge goes from +1 to −1, then −3. (+1/−1) lies 0.85 eV above the valence-band top and 1.19 eV below the conduction-band bottom. It takes more than one electron at once, but there the charge 0 lies 0.03 eV higher, so near that a negative U isn't shown. (−1/−3) lies 1.48 eV above the valence-band top and 0.56 eV below the conduction-band bottom. It takes more than one electron at once (negative U), and there the charge −2 lies 0.20 eV higher.", "Counting from the valence-band top, the study from r²SCAN's energies, in HSE06's gap of 2.0 eV, has (+1/0) at 0.66 eV; (0/−1) at 0.72 eV; (−1/−3) at 1.35 eV. That puts (+1/0) 1.29 eV, (0/−1) 1.23 eV and (−1/−3) 0.60 eV below HSE06's conduction-band bottom.", "At a charge of +1, it has 3 S at 2.05 to 2.18 Å, where Bi had 6 S at 2.75 to 2.88 Å (of which 3 S are now 3.23 to 3.36 Å away), and lies 0.8 Å off the site. At a charge of −1, it has 3 S at 2.09 to 2.90 Å, where Bi had 6 S at 2.75 to 2.88 Å (of which 3 S are now 3.71 to 3.84 Å away), and lies 1.4 Å off the site. At a charge of −3, it has 2 S at 2.02 to 2.82 Å, where Bi had 6 S at 2.75 to 2.88 Å (of which 4 S are now 3.21 to 4.51 Å away), and lies 1.9 Å off the site, and one Bi atom has moved 0.8 Å towards the defect's site.", "The remaining notes are on the crystal's structure and ground state.", "Another structure of this formula, a measured one (COD 2107395) in space group P2_1/m, lies 48 meV per atom below the crystal.", "The ground state's band edges weren't searched for again with spin–orbit coupling, so its gap with that may be too wide."], "on_the_method": {"known_error": "This sort of defect wasn't checked systematically, but donors' levels deeper than 0.1 eV were 0.4 eV from measured ones on average, and anion vacancies' 0.2 eV."}}, "run_times": {"this_property": ["Our DFT code, r²SCAN DFPT permittivity and Born charges with their ground state (30 atoms, 36 k-points, further k-points of its own for the field's response): 38 s on 16 vCPUs (AMD EPYC).", "Our DFT code, RPA@r²SCAN dielectric matrix at one q-point with its ground state (30 atoms, 4 k-points, 3,010 empty bands, 100 eV screening cutoff): 6.1 min on 16 vCPUs (Intel Xeon).", "Our DFT code, DD-RSH-CAM single point (30 atoms, 36 k-points): 5.9 min on 32 vCPUs (Intel Xeon).", "Our DFT code, DD-RSH-CAM's screened stand-in single point with band energies (30 atoms, 36 k-points, bands at 2 k-points): 7.2 min on 32 vCPUs (Intel Xeon).", "Our DFT code, r²SCAN single point (30 atoms, 36 k-points): 20 s on 4 vCPUs (AMD EPYC).", "Our DFT code, HSE06 single point with band energies (30 atoms, 36 k-points, bands at 2 k-points): 3.6 min on 32 vCPUs (AMD EPYC).", "Our DFT code, r²SCAN single point with band energies (30 atoms, 36 k-points, bands at 4 k-points): 18 s on 16 vCPUs (AMD EPYC).", "Our DFT code, r²SCAN DFPT Γ-point phonons, permittivity and Born charges with their ground state (30 atoms, 36 k-points, further k-points of its own for the field's response): 2.3 min on 16 vCPUs (AMD EPYC).", "pydefect, finite-size charge corrections, 32 runs: 2 to 5 s each on 4 vCPUs, summing to 86 s.", "Its runs, timed or not, include those on the perfect crystal, and the semilocal search for the defect's structures."]}}